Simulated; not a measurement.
{"formula": "PbTiO3", "space_group": "P4mm", "property": "a dopant's or impurity's charge states, levels and formation energy", "of": {"defect": "interstitial Pt"}, "series": ["Guests between the atoms in PbTiO3 (P4mm)", "Pt between the atoms in different crystals"], "results": {"r²SCAN": {"method": {"name": "r²SCAN supercell at one k-point, searched from several starting structures in PBEsol, corrected for its size, and set against HSE06's band edges, with the energies of the states that are stable or nearly so from a larger supercell of 115 atoms", "program": "VASP 6.6.1 for the supercells and the alignment of the band edges, and our DFT code for the host's permittivities, gap in HSE06 and competing phases, with our own scripts for the search, the relaxations and the size correction", "known_error": "As it's run here, against 10 measured levels of interstitials (all in Si or Ge), this method was 0.08 eV off on average, or 7% of the gap (18% at worst), where guessing mid-gap is 27% off. Any that it didn't find in the gap (2) count as at its edge. That passed our mark. As it's run here, against 33 measured levels of 4d and 5d metals on a site (21 in Si or Ge), this method was 0.18 eV off on average, or 14% of the gap (35% at worst), and mostly too high, where guessing mid-gap is 26% off. Any that it didn't find in the gap (5) count as at its edge. That passed our mark. The tests of the method as it's run here weren't blind: the calculation, and our rules for which values count, were refined after results on those cases had been seen, though nothing was fitted to them. Formation energies were checked only for 8 interstitial 3d metals in Si, and were 0.43 eV (16%) from measured ones on average, and mostly too low.", "formation_energies": "They are VASP's, all lowered by 0.14 eV, which is our DFT code's difference from it on single points at a charge of +2, each with its own elements. That is because VASP's PAW files here are lighter."}, "values": {"host_band_gap_in_HSE06_eV": 3.06, "stable_charges": [2], "further_charges_may_be_stable": true, "transition_levels": [], "formation_energy_with_fermi_level_at_valence_band_top_eV": {"+2": -0.29}, "formation_energy_with_fermi_level_in_mid_gap_eV": 2.77, "growth_for_these_energies": {"favours_the_defect": "most", "chemical_potentials_from_elements_at_0_K_eV": {"Pt": 0.0}, "in_equilibrium_with": ["elemental Pt"]}}, "bader_charges": {"method": "Bader's partition of r²SCAN's density in our DFT code, on VASP's structures and spins, in units of e. They are usually much smaller than formal charges.", "by_the_cell's_charge": {"+4": {"guest": 0.93, "nearest_neighbours": [{"element": "O", "count": 4, "mean_charge": -1.1, "in_the_perfect_crystal": -1.22}]}, "+2": {"guest": 0.74, "nearest_neighbours": [{"element": "O", "count": 4, "mean_charge": -1.16, "in_the_perfect_crystal": -1.27}]}}}, "second_code": {"method": "Our DFT code repeated the stable states in r²SCAN as single points on VASP's structures and spins, with its own PAW files and its own energies of the elements. It then searched each for a lower electronic state, with the spin free and the atoms held. The structures, the band edges, any change in a larger supercell and any hydrogen-like estimate are taken from the first calculation, so those aren't checked.", "formation_energy_from_the_elements_in_mid_gap": {"VASP_eV": 2.91, "dft_eV": 2.77, "difference_as_percent": -4.8}, "search_by_charge": {"+4": "It found no state more than 0.05 eV lower.", "+2": "It found no state more than 0.05 eV lower."}}}, "HSE06": {"method": {"name": "HSE06 supercell at one k-point, with the atoms relaxed from where r²SCAN left them after a search in PBEsol, and corrected for its size, with r²SCAN's changes of energy in a larger supercell of 115 atoms", "program": "Our DFT code, after the semilocal runs in VASP 6.6.1, with our own scripts for the search, the relaxations and the size correction", "known_error": "As it's run here, against 9 measured levels of interstitials (all in Si or Ge), this method was 0.13 eV off on average, or 12% of the gap (28% at worst), where guessing mid-gap is 26% off. Any that it didn't find in the gap (2) count as at its edge. That missed our pass mark, since it lacked over a fifth of the levels. It gave no value for 1 more. As it's run here, against 33 measured levels of 4d and 5d metals on a site (21 in Si or Ge), this method was 0.12 eV off on average, or 10% of the gap (32% at worst), and mostly too high, where guessing mid-gap is 26% off. Any that it didn't find in the gap (6) count as at its edge. That passed our mark. The tests of the method as it's run here weren't blind: the calculation, and our rules for which values count, were refined after results on those cases had been seen, though nothing was fitted to them."}, "values": {"host_band_gap_eV": 3.12, "stable_charges": null, "transition_levels": [{"charges": "+4/+2", "above_valence_band_eV": null, "below_conduction_band_eV": null}, {"charges": "+2/+1", "above_valence_band_eV": null, "below_conduction_band_eV": null}, {"charges": "+1/0", "above_valence_band_eV": null, "below_conduction_band_eV": null}]}}, "DD-RSH-CAM": {"method": {"name": "DD-RSH-CAM supercell at one k-point, with the atoms relaxed from where r²SCAN left them after a search in PBEsol, and corrected for its size, with r²SCAN's changes of energy in a larger supercell of 115 atoms", "program": "Our DFT code, after the semilocal runs in VASP 6.6.1, with our own scripts for the search, the relaxations and the size correction", "known_error": "As it's run here, against 9 measured levels of interstitials (all in Si or Ge), this method was 0.23 eV off on average, or 20% of the gap (54% at worst), and mostly too high, where guessing mid-gap is 26% off. Any that it didn't find in the gap (2) count as at its edge. That missed our pass mark, since it lacked over a fifth of the levels. It gave no value for 1 more. As it's run here, against 31 measured levels of 4d and 5d metals on a site (21 in Si or Ge), this method was 0.17 eV off on average, or 13% of the gap (32% at worst), and mostly too high, where guessing mid-gap is 25% off. Any that it didn't find in the gap (6) count as at its edge. That passed our mark. It gave no value for 2 more. The tests of the method as it's run here weren't blind: the calculation, and our rules for which values count, were refined after results on those cases had been seen, though nothing was fitted to them."}, "values": {"host_band_gap_eV": 3.86, "stable_charges": null, "transition_levels": [{"charges": "+4/+2", "above_valence_band_eV": null, "below_conduction_band_eV": null}, {"charges": "+2/+1", "above_valence_band_eV": null, "below_conduction_band_eV": null}, {"charges": "+1/0", "above_valence_band_eV": null, "below_conduction_band_eV": null}]}}}, "agreement": "This defect has settled charges or levels only in r²SCAN, so no other functional confirms them.", "formation_energy_from_the_elements_in_mid_gap": {"about": "The guest comes from its element at 0 K, and any atom that it replaces returns to its own, so no compound limits their chemical potentials. The Fermi level is in the middle of HSE06's gap, and each method has its own lowest charge there. The elements have r²SCAN's structures and magnetic orders in each method, but for weak moments and moves worth under 0.05 eV, and any change that r²SCAN found in a larger supercell is added in each. Unless it's noted otherwise, the r²SCAN and rev-vdW-DF2 values are VASP's, shifted by our DFT code's difference from it on single points in r²SCAN. The HSE06 value comes from the same code and supercells as its levels, with no dispersion forces. The rev-vdW-DF2 value comes from single points in VASP on r²SCAN's structures and spins, at each charge within 0.5 eV of the lowest in r²SCAN. HSE06's and rev-vdW-DF2's formation energies haven't been checked against measurements. HSE06's value rests on elemental Pt, and a hybrid is poorly suited to a metal with partly filled d bands.", "r²SCAN": {"program": "VASP, shifted towards our DFT code", "charge": 2, "energy_eV": 2.77}, "HSE06": {"program": "our DFT code", "charge": 2, "energy_eV": 2.5, "by_charge_with_fermi_level_at_valence_band_top_eV": {"+2": -0.62}}, "rev-vdW-DF2": {"program": "VASP, shifted towards our DFT code", "charge": 2, "energy_eV": 2.88}, "agreement": {"on_the_sign": "they agree", "spread_eV": 0.38, "spread_as_percent_of_the_mean_size": 14}}, "explaining_quantities": {"about": "These are for the first supercell, and the charges that came out stable, except those whose energy is only an estimate. Each functional relaxes from the last one's structure, and stops once it's predicted to gain under 8 meV more (16 in r²SCAN, after its first step), so distances may be a few hundredths of an Å off its own minimum, or still the last one's. One k-point can split bonds that should be equal, by as much as 6% for a soft centre in a narrow gap, and so a splitting of that size doesn't show a real distortion. A guest's move off its site may be false too. Orbitals are Kohn–Sham ones at the supercell's one k-point, which misses the band edges, and count from that functional's own valence-band top with no correction for the cell's charge, so they aren't transition levels. The nearest atoms needn't all be bonded.", "host_band_edges_on_r²SCAN's_structure_with_the_mean_potentials_aligned": {"r²SCAN": {"valence_band_top_eV": 0.0, "conduction_band_bottom_eV": 2.14}, "HSE06": {"valence_band_top_eV": -0.37, "conduction_band_bottom_eV": 2.69}}, "host_static_permittivity_in_r²SCAN_principal_values": [16.8, 52.2, 52.2], "r²SCAN": {"moments_and_shares": "within VASP's atomic spheres", "by_charge": {"+4": {"is_settled": false, "nearest_atoms_Å": {"O": [2.03, 2.03, 2.03, 2.06]}, "largest_move_of_a_host_atom_Å": 0.56, "the_cell's_moment_μB": 0, "highest_filled_orbital": {"eV": -0.42, "percent_on_the_guest": 10}, "lowest_empty_orbital": {"eV": 0.83, "percent_on_the_guest": 24}}, "+2": {"nearest_atoms_Å": {"O": [2.01, 2.01, 2.01, 2.01]}, "largest_move_of_a_host_atom_Å": 0.98, "the_cell's_moment_μB": 0, "highest_filled_orbital": {"eV": -0.09, "percent_on_the_guest": 26}, "lowest_empty_orbital": {"eV": 2.17, "percent_on_the_guest": 2}}}}, "HSE06": {"moments_and_shares": "Hirshfeld's and Voronoi's, in our DFT code", "by_charge": {"+4": {"is_settled": false, "nearest_atoms_Å": {"O": [2.01, 2.02, 2.02, 2.04]}, "largest_move_of_a_host_atom_Å": 0.56, "the_cell's_moment_μB": 0, "highest_filled_orbital": {"eV": -0.4, "percent_on_the_guest": 7}, "lowest_empty_orbital": {"eV": 1.49, "percent_on_the_guest": 22}}, "+2": {"is_settled": false, "nearest_atoms_Å": {"O": [2.0, 2.0, 2.0, 2.0]}, "largest_move_of_a_host_atom_Å": 1.03, "the_cell's_moment_μB": 0, "highest_filled_orbital": {"eV": -0.04, "percent_on_the_guest": 22}, "lowest_empty_orbital": {"eV": 3.18, "percent_on_the_guest": 2}}}}, "DD-RSH-CAM": {"moments_and_shares": "Hirshfeld's and Voronoi's, in our DFT code", "by_charge": {"+4": {"is_settled": false, "nearest_atoms_Å": {"O": [2.0, 2.01, 2.02, 2.03]}, "largest_move_of_a_host_atom_Å": 0.56, "the_cell's_moment_μB": 0, "highest_filled_orbital": {"eV": -0.38, "percent_on_the_guest": 7}, "lowest_empty_orbital": {"eV": 2.04, "percent_on_the_guest": 22}}, "+2": {"is_settled": false, "nearest_atoms_Å": {"O": [2.0, 2.0, 2.0, 2.0]}, "largest_move_of_a_host_atom_Å": 1.05, "the_cell's_moment_μB": 0, "highest_filled_orbital": {"eV": -0.03, "percent_on_the_guest": 21}, "lowest_empty_orbital": {"eV": 3.92, "percent_on_the_guest": 1}}}}}, "structure": {"host": {"relaxed_in": "r²SCAN", "relaxed_by": "our DFT code", "cell": {"a": 3.842, "c": 4.483}, "sites": [["Pb", "1a", 0, 0, 0], ["Ti", "1b", 0.5, 0.5, 0.4515], ["O", "1b", 0.5, 0.5, 0.8398], ["O", "2c", 0.5, 0, 0.3487]], "starting_structure": "a measured one from the Crystallography Open Database"}, "defect_in_r²SCAN": {"supercell_vectors_Å": [[7.685, -3.842, 4.483], [3.842, 7.685, -4.483], [-3.842, 7.685, 4.483]], "the_16_nearest_atoms_from_the_guest_by_charge_Å": {"+4, not settled": [["O", -0.01, -2.02, -0.07], ["O", 0.02, 2.03, -0.03], ["O", 0.02, 0.0, 2.03], ["O", 0.0, 0.0, -2.06], ["Pb", -2.45, -0.02, 0.83], ["Pb", 2.48, 0.06, 0.75], ["Ti", 0.03, 2.03, -1.9], ["Ti", 0.0, -2.05, -1.95], ["Ti", 0.02, -1.92, 2.68], ["Ti", 0.01, 1.9, 2.73], ["O", -1.92, 1.93, -2.21], ["O", 1.92, -1.96, -2.21], ["O", -1.96, 1.82, 2.3], ["O", 1.91, 1.96, -2.22], ["O", 1.97, -1.88, 2.25], ["O", -1.97, -1.83, 2.29]], "+2": [["O", 0.0, 2.01, -0.03], ["O", 2.01, 0.02, -0.05], ["O", -2.01, 0.01, -0.04], ["O", -0.01, -2.01, -0.04], ["Pb", -0.04, 0.06, -2.74], ["Ti", 1.98, -1.99, 0.32], ["Ti", -2.01, -1.99, 0.33], ["Ti", 1.99, 2.01, 0.37], ["Ti", -2.01, 2.0, 0.35], ["Pb", -0.03, -0.03, 2.91], ["O", 1.97, 1.96, 2.13], ["O", 2.0, -2.0, 2.08], ["O", -2.0, -2.0, 2.08], ["O", -2.0, 2.0, 2.1], ["O", -1.85, -1.84, -2.52], ["O", 1.88, -1.87, -2.49]]}}}, "notes": {"on all the methods": ["Charges from +5 to +2 were calculated, in a supercell of 60 atoms whose images lie 9.7 Å apart. There, at one mean-value k-point, away from Γ, VASP relaxed 120 defect structures with PBEsol, and then, with r²SCAN, the best at each charge that the defect held. A relaxation stops, often at its first step in the second functional, once it is predicted to gain under 4 meV more in the first or 8 meV in the second (16 after its first step), and that gain is counted. One that runs out of steps may have up to 50 meV left. The size correction (after Kumagai and Oba) uses a static permittivity of 17 to 52 by axis. Of the structures in PBEsol, 96 began from random places, at charges of +5, +4, +3 and +2. An earlier best structure at each such charge was also relaxed further in PBEsol, towards a tolerance of 0.2 meV. Where PBEsol left other forms near the best there, the lowest few were relaxed in r²SCAN too. Last, three in PBEsol began from the best structure of a nearby charge. That stage found no clearly lower state that is counted.", "Only its likeliest places and some random ones were calculated, so a lower one may have been missed.", "A guest that takes a host atom's site, and leaves that atom between the others, can count as this defect too, but the search often misses such forms. The values aren't compared with those of the two as separate defects, which may cost less.", "Only the nearest neighbours are listed, so longer bonds may be left out.", "Every value leaves out spin–orbit coupling, which in r²SCAN narrows the host's gap by 0.02 eV (1%). It is strong in the 5d shell of Pt, so any level or spin that involves that shell is less sure.", "The host was relaxed with its symmetry kept. On a coarser k-mesh that both codes took, VASP's gap with the supercell's PAW files differs from our DFT code's in HSE06 by −0.065 eV (−2.1%), and in DD-RSH-CAM by −0.062 eV (−1.7%). The conduction-band bottom is set by our DFT code's gap, so depths below it from VASP's cells would change by as much against VASP's own.", "DD-RSH-CAM's share of exact exchange comes from the electronic permittivity in r²SCAN, and wasn't made self-consistent. Fitted to the screening in the random-phase approximation on r²SCAN's bands, its inverse range is 1.40 Å⁻¹.", "The search can still miss a lower structure. In 91 settled defects of a random sample, twelve further random starting structures at each charge that they held lowered the least energy at some Fermi level by over 0.1 eV in 11, in r²SCAN's first supercell. The median of those falls was 0.4 eV (17% of the gap), and the largest 1.9 eV. Counting unstable charges too, 27 of 424 states fell by over 0.1 eV. This record's search had one more round than was tested there, and how often that still misses a structure wasn't measured.", "To scale any error here, 0.1 eV is 3.3% of this crystal's gap in HSE06. The tests and other runs of ours that the methods' notes cite mostly used earlier builds of the programs."], "on r²SCAN": ["Aligned by the mean electrostatic potential, HSE06's valence-band top lies 0.37 eV below r²SCAN's, and its conduction-band bottom 0.55 eV above r²SCAN's, whose gap is 2.14 eV with the supercell's settings. Unless it is said below, a deep level stays put while those edges move, so its depth changes by that edge's shift.", "With r²SCAN, VASP also relaxed the states that are stable or nearly so in a larger supercell, of 115 atoms whose images lie 12.2 Å apart, and corrected them likewise. That changed their energies by −0.13 eV at +4, −0.11 eV at +3 and −0.08 eV at +2. One more state was run in that cell, but at a charge of +5, a carrier that was held in the first cell didn't stay localised there by our test, which can be too strict, so its energy is less sure. The results include those changes, while the structures and the relaxation that follows a capture are the first cell's. Any other charge takes the change of the nearest one that was repeated. Counting from the valence-band top, the first cell alone gave (+4/+2) at 0.23 eV; (+2/+1) shallow, about 0.043 eV from the conduction-band bottom by a hydrogen-like model; (+1/0) shallow, about 0.011 eV from the conduction-band bottom by a hydrogen-like model. Not all of that is settled.", "At a charge of +4, it has 4 O at 2.03 to 2.06 Å. At a charge of +2, it has 4 O at 2.01 Å, and one Pb atom has moved 1.0 Å away from it.", "The following capture's numbers are only for information, and aren't settled, since the energy of one of its two charges isn't. At a charge of +4 the defect can capture an electron from the conduction-band bottom, which frees 2.40 eV. The atoms then move, by 2.4 amu^½ Å in mass-weighted distance, and give 0.55 eV to phonons, so the emission peaks at 1.84 eV. Of that relaxation, 0.22 eV is the correction for the cell's size, mostly for the ions' polarisation beyond it. The motion and its forces are only those within the cell. By the forces that set off that motion, the phonons' mean energy is 51 meV, and so the Huang–Rhys factor is 11. That makes the band 0.39 eV wide at half its height in the cold, and 0.45 eV at 300 K. The two states' parabolas cross 1.5 eV up, which is the classical barrier to capture without light. Any error in HSE06's gap passes into these energies. This capture is at the level (+4/+3), 0.66 eV above the valence-band top and 2.40 eV below the conduction-band bottom. That isn't among the levels above, since the state at a charge of +3 misses being stable by 0.41 eV where it comes nearest. In that state, with one unpaired electron and 30% of the atoms' spin on one Pt, it has 4 O at 2.02 to 2.06 Å.", "Where Pt has a partly filled d or f shell, its levels are less sure, since r²SCAN misplaces such a shell. No run was made at a negative charge, since the search stops where PBEsol shows no level of the defect's own for more electrons, so such a state isn't ruled out.", "At a charge of +4, but for the move of the valence-band top to HSE06's, holes are bound hardly more deeply than in the perfect crystal, if at all, and may lie on the host. So that charge isn't counted. Whether a charge more positive than +2 is stable isn't known, since that turns on an energy that this method can't give. No charge more negative than +2 was calculated. The defect may rearrange again to take more carriers, so which of those are stable isn't known.", "These numbers aren't settled, and are only for information. With the Fermi level at the valence-band top, the formation energy came out at −0.55 eV at a charge of +5, −0.79 eV at +4, −0.14 eV at +3, 2.73 eV at +1 and 5.77 eV at 0. Counted from the valence-band top, the runs put the level (+4/+2) at 0.25 eV, the level (+2/+1) at 3.01 eV and the level (+1/0) at 3.04 eV.", "With the Fermi level less than 0.14 eV above the valence-band top its energy is below zero, so it would form until it had pushed the Fermi level back.", "In such a compound of Pb and Ti, HSE06's gap may be too wide as well as too narrow, and the levels' depths err with it. The edges' error also passes into the formation energies of charged states, and of those with a shallow or localised carrier.", "The chemical potentials rest on energies at 0 K in r²SCAN, by our DFT code, of the elements, the host and any competing phases, each relaxed within its symmetry and searched for lower magnetic states in small cells. Those phases were picked from lists of known and predicted crystals by earlier calculations and learned potentials' estimates, so one may have been missed. Unmeasured cells that seem to be only the host with a little of the guest weren't counted."], "on HSE06": ["Our DFT code then relaxed the perfect cell and four of the defect's structures in HSE06, on the same lattice. The perfect cell's atoms moved by up to 0.04 Å, which gained 0.22 eV, and the defect's structures were given the same moves beforehand. The valence-band top and the gap of 3.12 eV are HSE06's by our DFT code for the crystal's own cell, whose atoms were relaxed likewise, but on a k-mesh and with its symmetry kept. That widened the gap by 0.06 eV.", "The study in r²SCAN has these doubts. At a charge of +4, but for the move of the valence-band top to HSE06's, holes are bound hardly more deeply than in the perfect crystal, if at all, and may lie on the host. So that charge isn't counted. Whether a charge more positive than +2 is stable isn't known, since that turns on an energy that this method can't give. No charge more negative than +2 was calculated. The defect may rearrange again to take more carriers, so which of those are stable isn't known. The hybrid started only from its structures, so a level beside a charge of +4, +1 and 0 isn't settled here either.", "At each structure's end our DFT code searched for a lower electronic state, with the net spin free. The atoms were held in that search, so it can miss a state that is lower only once they have moved. For the states that count it found none more than 0.03 eV lower.", "With r²SCAN, VASP also relaxed the states that are stable or nearly so in a larger supercell, of 115 atoms whose images lie 12.2 Å apart, and corrected them likewise. That changed their energies by −0.13 eV at +4, −0.11 eV at +3 and −0.08 eV at +2. One more state was run in that cell, but at a charge of +5, a carrier that was held in the first cell didn't stay localised there by our test, which can be too strict, so its energy is less sure. HSE06 wasn't run in that cell, and its energies at those charges are given the same changes. Any other charge takes the change of the nearest one that was repeated.", "As the Fermi level rises through the gap, the defect's charge seems to go from +4 to +2, then +1, then 0. (+4/+2) isn't settled, and came out 0.16 eV above the valence-band top and 2.95 eV below the conduction-band bottom. It takes more than one electron at once (negative U), and there the charge +3 lies 0.55 eV higher. (+2/+1) is shallow: no supercell had that charge, and a hydrogen-like model with a calculated band mass of 1 free-electron masses binds it by roughly 0.043 eV. (+1/0) is shallow: no supercell had that charge, and a hydrogen-like model with a calculated band mass of 1 free-electron masses binds it by roughly 0.011 eV. No negative state was found to be stable in the gap.", "Counting from the valence-band top, the study from r²SCAN's energies, in HSE06's gap of 3.06 eV on r²SCAN's structure, has (+4/+2) at 0.25 eV; (+2/+1) shallow, about 0.043 eV from the conduction-band bottom by a hydrogen-like model; (+1/0) shallow, about 0.011 eV from the conduction-band bottom by a hydrogen-like model. Not all of that study's levels are settled.", "At a charge of +4, it has 4 O at 2.01 to 2.04 Å. At a charge of +2, it has 4 O at 2.00 Å, and one Pb atom has moved 1.0 Å away from it.", "The defect's own relaxation in HSE06 gained 0.08 eV at +5, 0.05 eV at +4, 0.05 eV at +3 and 0.03 eV at +2.", "Where Pt has a partly filled d or f shell, its levels are less sure, since its starting structures and spins come from semilocal functionals, and a hybrid too can misplace such a shell. No run was made at a charge of +1 and 0, so a deeper state there isn't ruled out. No run was made at a negative charge, since the search stops where PBEsol shows no level of the defect's own for more electrons, so such a state isn't ruled out. That near the valence-band top, and at so high a charge, (+4/+2) may not lie in the gap at all, given the error of the correction for the cell's size.", "In such a compound of Pb and Ti, HSE06's gap may be too wide as well as too narrow, and the levels' depths err with it."], "on DD-RSH-CAM": ["Our DFT code then relaxed the perfect cell and four of the defect's structures in DD-RSH-CAM, on the same lattice. The perfect cell's atoms moved by up to 0.05 Å, which gained 0.43 eV, and the defect's structures were given the same moves beforehand. The valence-band top and the gap of 3.86 eV are DD-RSH-CAM's by our DFT code for the crystal's own cell, whose atoms were relaxed likewise, but on a k-mesh and with its symmetry kept. That widened the gap by 0.10 eV. DD-RSH-CAM's share of exact exchange falls from 100% at short range to 17% at long range, which is the inverse of the crystal's electronic permittivity, and is half way between at 0.3 Å. Where a band edge is made of d levels whose shell isn't full, DD-RSH-CAM's gap can be far too wide: by 1 to 3 eV in the monoxides from MnO to NiO (Liu et al., 2020, J. Phys.: Condens. Matter 32, 015502). In our tests it is 0.7 eV too wide in TiO₂, whose shell is empty, and in LiCoO₂, whose cobalt has no moment, it is 6.5 eV where HSE06 gives 4.2.", "The study in r²SCAN has these doubts. At a charge of +4, but for the move of the valence-band top to HSE06's, holes are bound hardly more deeply than in the perfect crystal, if at all, and may lie on the host. So that charge isn't counted. Whether a charge more positive than +2 is stable isn't known, since that turns on an energy that this method can't give. No charge more negative than +2 was calculated. The defect may rearrange again to take more carriers, so which of those are stable isn't known. The hybrid started only from its structures, so a level beside a charge of +4, +1 and 0 isn't settled here either.", "At each structure's end our DFT code searched for a lower electronic state, with the net spin free. The atoms were held in that search, so it can miss a state that is lower only once they have moved. For the states that count it found none more than 0.03 eV lower.", "With r²SCAN, VASP also relaxed the states that are stable or nearly so in a larger supercell, of 115 atoms whose images lie 12.2 Å apart, and corrected them likewise. That changed their energies by −0.13 eV at +4, −0.11 eV at +3 and −0.08 eV at +2. One more state was run in that cell, but at a charge of +5, a carrier that was held in the first cell didn't stay localised there by our test, which can be too strict, so its energy is less sure. DD-RSH-CAM wasn't run in that cell, and its energies at those charges are given the same changes. Any other charge takes the change of the nearest one that was repeated.", "As the Fermi level rises through the gap, the defect's charge seems to go from +4 to +2, then +1, then 0. (+4/+2) isn't settled, and came out 0.46 eV above the valence-band top and 3.40 eV below the conduction-band bottom. It takes more than one electron at once (negative U), and there the charge +3 lies 0.53 eV higher. (+2/+1) is shallow: no supercell had that charge, and a hydrogen-like model with a calculated band mass of 1 free-electron masses binds it by roughly 0.043 eV. (+1/0) is shallow: no supercell had that charge, and a hydrogen-like model with a calculated band mass of 1 free-electron masses binds it by roughly 0.011 eV. No negative state was found to be stable in the gap.", "Counting from the valence-band top, the study from r²SCAN's energies, in HSE06's gap of 3.1 eV, has (+4/+2) at 0.25 eV; (+2/+1) shallow, about 0.043 eV from the conduction-band bottom by a hydrogen-like model; (+1/0) shallow, about 0.011 eV from the conduction-band bottom by a hydrogen-like model. That puts (+4/+2) 2.80 eV below HSE06's conduction-band bottom. Not all of that study's levels are settled.", "At a charge of +4, it has 4 O at 2.00 to 2.03 Å. At a charge of +2, it has 4 O at 2.00 Å, and one Pb atom has moved 1.1 Å away from it.", "The defect's own relaxation in DD-RSH-CAM gained 0.14 eV at +5, 0.09 eV at +4, 0.08 eV at +3 and 0.06 eV at +2.", "Where Pt has a partly filled d or f shell, its levels are less sure, since its starting structures and spins come from semilocal functionals, and a hybrid too can misplace such a shell. No run was made at a charge of +1 and 0, so a deeper state there isn't ruled out. No run was made at a negative charge, since the search stops where PBEsol shows no level of the defect's own for more electrons, so such a state isn't ruled out."]}, "run_times": ["HSE06 single point, with a search for lower states, in our DFT code (60 atoms): 396 s on 8 vCPUs (AMD EPYC).", "HSE06 relaxation, with a search for lower states, in our DFT code, 5 runs (60 to 61 atoms): 192 to 1,299 s each on 8 vCPUs (AMD EPYC, Intel Xeon).", "HSE06 band edges of the host in our DFT code (5 atoms): 8 s on 16 vCPUs (AMD EPYC).", "HSE06 relaxation of the host's own cell in our DFT code (5 atoms): 46 s on 8 vCPUs (Intel Xeon).", "HSE06 band edges of the host in our DFT code (5 atoms): 23 s on 8 vCPUs (Intel Xeon).", "DD-RSH-CAM single point, with a search for lower states, in our DFT code (60 atoms): 433 s on 8 vCPUs (AMD EPYC).", "DD-RSH-CAM relaxation, with a search for lower states, in our DFT code, 5 runs (60 to 61 atoms): 430 to 2,452 s each on 8 vCPUs (AMD EPYC, Intel Xeon).", "DD-RSH-CAM band edges of the host in our DFT code (5 atoms): 13 s on 16 vCPUs (AMD EPYC).", "DD-RSH-CAM relaxation of the host's own cell in our DFT code (5 atoms): 74 s on 8 vCPUs (Intel Xeon).", "DD-RSH-CAM band edges of the host in our DFT code (5 atoms): 29 s on 8 vCPUs (AMD EPYC).", "HSE06 single point of a reference in our DFT code (1 atoms): 17 s on 8 vCPUs (AMD EPYC).", "r²SCAN single point, with a search for lower states, in our DFT code, 3 runs (60 to 61 atoms): 53 to 148 s each on 8 vCPUs (AMD EPYC, Intel Xeon).", "r²SCAN single point of a reference in our DFT code (1 atoms): 3 s on 8 vCPUs (AMD EPYC).", "G₀W₀ of the host in our DFT code (5 atoms): 8 s on 16 vCPUs (AMD EPYC).", "G₀W₀ of a doped supercell in our DFT code, 2 runs (61 atoms): 49 to 73 s each on 16 vCPUs (AMD EPYC, Intel Xeon)."]}